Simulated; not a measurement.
{"formula": "Hg2TeO4", "space_group": "C2/c", "property": "refractive index and optical absorption", "method": {"name": "r²SCAN+rVV10 by independent particles, moved to HSE06's gap, without excitons, local fields, phonons or spin–orbit coupling", "program": "dft", "known_error": "In our tests on 54 crystals with direct gaps over 1.2 eV, it missed the refractive index measured below the gap by 3% on average, while Abbe numbers were about a quarter too high, and absorption near the edge was often only half the measured."}, "notes": ["Local fields would lower the index and the absorption most for light polarised perpendicular to its layers. In our tests on four layered semiconductors, that index less the one within the layers was 0.2 to 0.6 too high, so a large birefringence may be half the real one, and a small one many times too small or of the wrong sign. If p, d or f levels of Hg and Te form a band edge, spin–orbit coupling mixes them, which can shrink the spread between polarisations.", "The onsets share the error of HSE06's gap. In our tests on 150 semiconductors to which it gave 1 to 4 eV, HSE06 missed the measured gap by 0.3 eV on average, and was up to about 1 eV too narrow in ionic ones.", "Coordinates of k are in the reciprocal axes of the conventional cell.", "The remaining notes are on the crystal's structure and ground state.", "The gap in r²SCAN+rVV10 is typically 20 to 30% too narrow, by our tests."], "structure": {"cell": {"a": 9.219, "b": 10.435, "c": 5.082, "beta": 108.74}, "sites": [["Hg", "8f", 0.1385, 0.1418, 0.2569], ["Te", "4e", 0, 0.5813, 0.25], ["O", "8f", 0.1205, 0.444, 0.1438], ["O", "8f", 0.1388, 0.2941, 0.7158]], "relaxed_in": "r²SCAN+rVV10", "starting_structure": "a calculated one, made by putting other elements into a structure from the Materials Project or the Crystallography Open Database and relaxing it with the learned potential PET-OMat"}, "values": {"refractive_index_at_long_wavelengths": 2.22, "electronic_permittivity": 4.95, "refractive_index_at_589_nm": 2.35, "refractive_index_at_589_nm_by_polarisation": {"perpendicular to the ab plane": 2.14, "along b": 2.22, "along a": 2.67}, "birefringence_at_long_wavelengths": 0.432, "birefringence_at_589_nm": 0.526, "abbe_number": null, "onset_of_direct_absorption_at_1_per_μm_eV": 2.76, "onset_above_band_gap_eV": 0.14, "onset_of_direct_absorption_at_10_per_μm_eV": 3.66, "direct_absorption_at_589_nm_per_μm": 0, "efficiency_of_an_ideal_solar_cell_0.5_μm_thick_by_direct_absorption_percent": 7.1}, "ground_state": {"method": "r²SCAN+rVV10", "program": "dft", "energy_above_hull_meV_per_atom": 9, "magnetic_order": "none"}, "notes_on_the_results": {"notes": ["Every transition is moved up by 0.56 eV, which makes the least direct gap 2.73 eV, as in HSE06. The band gap in HSE06 is 2.62 eV, and without phonons nothing is absorbed between the two.", "The transition across r²SCAN+rVV10's least direct gap, at a point near k = (0.42, 0, 0.03), is allowed: its Kane energy 2|p|²/m is 1.02 eV, as a mean over polarisations.", "Some polarisation reaches 1 per μm at 2.73 eV, and at 3.18 eV all of them do, a spread of 0.44 eV. The first polarisation lies along b and the last at 4° from a, 90° apart.", "Up to 10 eV, the mean ε₂, smoothed by 0.1 eV, has peaks of 6.4 at 4.4 eV, 5.2 at 6.0 eV and 4.3 at 9.6 eV.", "The mean index rises by 0.1282 from 656 to 486 nm, for an Abbe number of 10.6, which doesn't count, since the crystal absorbs at or near those wavelengths.", "Sunlight (AM1.5G) offers 4.8 mA/cm² above the band gap of 2.62 eV, of which a film 500 nm thick on a mirror, with no reflection at its front, absorbs 3.3 by direct transitions. With only the radiative loss of a perfect absorber with that gap, a film's efficiency would be 7.1%."]}, "run_times": {"this_property": ["HSE06 single point with band energies (14 atoms, 45 k-points, bands at 4 k-points): 23 s on 16 vCPUs (Intel Xeon).", "r²SCAN+rVV10 single point with independent-particle optics (14 atoms, 80 k-points, 20-point k-mesh for the optics, 128 bands, k·p interpolation between the k-points): 1.9 min on 4 vCPUs (Intel Xeon).", "r²SCAN+rVV10 single point with independent-particle optics (14 atoms, 80 k-points, 1 k-point for the optics, 22 empty bands): 51 s on 4 vCPUs (Intel Xeon).", "Together these used 17 vCPU-minutes."]}}